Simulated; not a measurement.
{"formula": "TlInTe2", "space_group": "I4/mcm", "property": "sound speeds, the Debye temperature, and rough estimates of the thermal conductivity", "method": {"name": "Christoffel's equation for sound, starting from the crystal as relaxed in LAK", "program": "VASP 6.6.1", "run_in": "LAK", "by_quantity": ["Debye temperature, longitudinal speed of sound, transverse speed of sound: LAK, from the elastic constants"], "in_general": "The elastic constants, from strained cells in the ground state's own method, give the speeds and the Debye temperature. Cahill's model gives the conductivity of a glass, and Slack's formula a rough one for the crystal, with no scattering calculated and the anharmonicity guessed from Poisson's ratio. In our test on 51 measured crystals, with r²SCAN's elastic constants, Slack's was typically off by a factor of 2.6, either way. The ground state's own program gives the stresses. Our own scripts fit the elastic constants to them, and apply the published formulas."}, "caution": "Some of these results are doubtful; see the notes after them.", "structure": {"cell": {"a": 8.979, "c": 7.465}, "sites": [["Tl", "4a", 0, 0, 0.25], ["In", "4b", 0, 0.5, 0.25], ["Te", "8h", 0.1721, 0.6721, 0]], "relaxed_in": "LAK", "starting_structure": "a measured one from the Crystallography Open Database"}, "values": {"longitudinal_sound_speed_of_a_polycrystal_in_km/s": 2.36, "shear_sound_speed_of_a_polycrystal_in_km/s": 1.29, "Debye_mean_of_the_sound_speeds_in_km/s": 1.42, "highest_sound_speed_in_any_direction_in_km/s": 2.96, "lowest_sound_speed_in_any_direction_in_km/s": 1.05, "acoustic_impedance_of_a_polycrystal_in_MRayl": 14.9, "Debye_temperature_from_the_elastic_constants_in_K": 126, "least_lattice_thermal_conductivity_at_300_K_by_Cahill's_model_in_W/(m_K)": 0.24, "lattice_thermal_conductivity_at_300_K_by_Slack's_formula_in_W/(m_K)": 0.9}, "notes_on_the_results": {"notes": ["Sound, from the elastic constants by VASP's LAK: in a polycrystal 2.36 km/s lengthwise and 1.29 in shear, from a bulk modulus of 21.1 GPa, a shear modulus of 10.6 GPa and a density of 6.34 g/cm³. Its acoustic impedance is 14.9 MRayl.", "The three waves' speeds in km/s are 2.15, 1.30 and 1.22 along a; 2.96, 1.30 and 1.30 along c. Over all directions they range from 1.05 to 2.96.", "Debye temperature: 126 K, from a mean speed of 1.42 km/s, which is over the single crystal's directions and weights the slowest waves most.", "Cahill's model gives 0.24 W/(m K) at 300 K for the conductivity that its lattice would have as a glass, which is roughly the least that it could have.", "Slack's formula gives 0.89 W/(m K) at 300 K, for 8 atoms in the primitive cell and a Grüneisen parameter of 1.68, which is only guessed from Poisson's ratio, 0.28. No scattering of phonons was calculated.", "Its strongest bonds join up in one direction at most, so the forces between its chains, molecules, ions or lone atoms set most of its speeds. Vibrations, which are left out, would soften those forces. LAK has no long-range dispersion forces, so any speed that rests on contacts between neutral layers, chains or molecules is unsure."], "on_the_method": {"caveats": ["Its strongest bonds join up in one direction at most, so the forces between its chains, molecules, ions or lone atoms set most of its speeds. Vibrations, which are left out, would soften those forces. LAK has no long-range dispersion forces, so any speed that rests on contacts between neutral layers, chains or molecules is unsure."]}}, "run_times": {"this_calculation": ["The learned potential PET-OMat, finite-difference Hessian to precondition DFT's relaxation, 5 runs (8 atoms): 10 s each on 4 vCPUs (AMD EPYC), summing to 50 s.", "VASP, LAK relaxation in a fixed cell for the elastic constants, 5 runs (8 atoms, 4×4×4 k-mesh): from 2.0 min (2 steps) to 6.7 min (4 steps) on 16 vCPUs, summing to 25 min.", "Together these used 6.7 vCPU-hours."]}}